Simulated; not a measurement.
{"formula": "V5W2Cr", "space_group": "I4/mmm", "property": "Bader charges", "method": {"name": "r²SCAN, with Bader's analysis of the density", "program": "our DFT code", "known_error": "In our tests on over 100 crystals, our DFT code's and VASP's mean charges of an element differed by 0.01 e in the median, and by about 0.3 e at most, in perchlorates, where our DFT code's match a calculation with all the electrons."}, "notes": ["Sites are numbered by element in the order of the structure's list, and are given only where an element's atoms differ by 0.05 e or more.", "A Bader charge is not an oxidation state: in a salt it's usually smaller, and in an alloy it also counts how the atoms share the space.", "Our own script averages the atoms' charges, and gives any maximum of the density on a bond between two like atoms of a non-metal or metalloid to those atoms.", "Electrons between the atoms, as in an electride, count as an atom's unless the density has a maximum there.", "The values leave out spin–orbit coupling.", "The remaining notes are on the crystal's structure and ground state.", "r²SCAN puts the magnetic metals Cr, Fe and Co too low in energy beside many of their compounds, so one that has been made can seem unstable, most of all where that element is among its competing phases.", "r²SCAN can give a metal moments that are too large, or that the real one lacks, and can choose the wrong order."], "caution": "The crystal's structure or ground state is in some doubt; see the notes after the results.", "structure": {"cell": {"a": 6.03, "c": 6.046}, "sites": [["V", "2a", 0, 0, 0], ["V", "8f", 0.25, 0.25, 0.25], ["W", "4c", 0, 0.5, 0], ["Cr", "2b", 0, 0, 0.5]], "relaxed_in": "r²SCAN", "starting_structure": "a calculated one from the Alexandria database"}, "values": {"mean_charges_e": {"V": 0.5, "W": -1.14, "Cr": -0.23}, "charges_of_unlike_sites_e": {"V1": 0.37, "V2": 0.53}, "mean_basin_volumes_Å3": {"V": 11.3, "W": 19.8, "Cr": 13.8}}, "ground_state": {"method": "r²SCAN", "program": "our DFT code", "energy_above_hull_meV_per_atom": 44, "magnetic_order": "antiferromagnetic", "kind_of_order_is_decided_in_this_method": false}, "notes_on_the_results": {"notes": ["The remaining notes are on the crystal's structure and ground state.", "The magnetic order is undecided, since the lowest states are too close to rank with confidence."]}, "run_times": {"this_property": ["Our DFT code, r²SCAN single point with Bader charges (16 atoms, 384 k-points, spin-polarised): 1.7 min on 16 vCPUs (Intel Xeon)."]}}